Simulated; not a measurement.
{"formula": "FrMgI3", "space_group": "P6_3/mmc", "property": "spin–orbit splittings at the band edges", "method": {"name": "r²SCAN with spin–orbit coupling", "program": "dft", "known_error": "In our tests on 11 semiconductors with no atom heavier than tellurium, r²SCAN's split-off energies were typically 5% under the measured ones (in Carrier and Wei, arXiv:cond-mat/0403409), while its gaps are usually too narrow, and its spin splittings have had only one test against measurement (Sakano et al., arXiv:1205.3005)."}, "notes": ["The bands, and so the gap, were made self-consistent with spin–orbit coupling, with no atom moved.", "The crystal has an inversion, which with time reversal keeps every level twofold, so no band's spins are split.", "Coordinates of k are in the reciprocal axes of the conventional cell.", "The remaining notes are on the crystal's structure and ground state.", "Nearly all the compounds of Fr from which the hull is built are copies of like elements' compounds, so a missing competing phase is likelier than usual.", "The gap of a halide in r²SCAN+rVV10 is typically 25 to 35% too narrow, by our tests.", "With spin–orbit coupling a gap in r²SCAN+rVV10 is usually too narrow, so it needn't be nearer the real one than the gap without."], "structure": {"cell": {"a": 8.218, "c": 6.96}, "sites": [["Fr", "2c", "1/3", "2/3", 0.25], ["Mg", "2a", 0, 0, 0], ["I", "6h", 0.8356, 0.6712, 0.25]], "relaxed_in": "r²SCAN+rVV10", "starting_structure": "a guess, made by putting other elements into another crystal's structure, with its cell estimated from like compounds, by learned potentials and a fit to DFT's volumes"}, "values": {"r²SCAN_gap_without_the_coupling_eV": 3.66, "r²SCAN_gap_with_the_coupling_eV": 3.56, "valence_top_at": "near k = (0, 0, 0.18)", "conduction_bottom_at": "near k = (0, 0, 0.3)", "valence_spin_splitting_meV": 0, "valence_spin_splitting_coefficient_α_eV_Å": 0, "conduction_spin_splitting_meV": 0, "conduction_spin_splitting_coefficient_α_eV_Å": 0}, "ground_state": {"method": "r²SCAN+rVV10", "program": "dft", "energy_above_hull_meV_per_atom": 0, "magnetic_order": "none"}, "notes_on_the_results": {"notes": ["Without the coupling, neither edge is a threefold level that lies clear of the other bands, so no split-off energy is given.", "The remaining notes are on the crystal's structure and ground state.", "An estimate puts this formula's other structure higher. It rests on a stored DFT result in the DFT code's r²SCAN, shifted by a fit to the scale of the DFT code's r²SCAN+rVV10. Only the shift depends on a structure that a learned potential relaxed."]}, "run_times": {"this_property": ["r²SCAN single point, 2 runs (10 atoms): 7 s (36 k-points) and 31 s (150 k-points) on 4 vCPUs.", "r²SCAN single point with band energies, 3 runs (10 atoms, 36 k-points): from 8 s (bands at 6 k-points) to 18 s (bands at 41 k-points) on 4 vCPUs (AMD EPYC), summing to 37 s.", "r²SCAN+SOC single point with band energies (10 atoms, 36 k-points, with a search for the band edges over many further k-points): 3.0 min on 16 vCPUs (AMD EPYC).", "Together these used 53 vCPU-minutes."]}}